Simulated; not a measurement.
{"formula": "UNi2Ru", "space_group": "P4/mmm", "property": "optical response and colour of a metal", "method": {"name": "r²SCAN", "program": "dft", "known_error": "In our tests on 21 metals, its reflectance near 633 nm missed the measured one by 4 percentage points in the median, but by 19 to 28 in copper, TiN and AuAl₂, and in an earlier test by 38 in VN."}, "notes": ["The spectrum is that of independent particles, without local fields or spin–orbit coupling. The free electrons' damping isn't calculated, but taken as 0.1 eV. The transitions between bands are smeared by 0.1 eV, and their lifetimes, which would smooth peaks and dips, are left out.", "A reflectance is a flat surface's at normal incidence, and the colour is that of its mirror reflection in daylight. They and ε are means over polarisations. The film is free-standing and has that mean ε, and the sunlight is AM1.5G. The sphere is far smaller than the wavelength, and a value for a range is a mean over photon energy. The dip is the lowest clear local minimum from 390 to 750 nm, and its place is only rough.", "The lowest plasmon is taken as the first energy at which ε₁ rises through zero with an ε₂ under 2, or under 5 if that zero is sharp. The strongest peak of energy loss can lie far higher. Over 8 eV ε₁ often grazes zero, so the plasmon can be many eV wide, and another zero could have counted. Its energy hasn't been tested against measurement.", "The remaining notes are on the crystal's structure and ground state.", "DFT can miss strong correlation in the 5f bands of uranium, so the real states at the Fermi level may be quite different."], "values": {"unscreened_plasma_energy_of_free_electrons_eV": 2.17, "polarisation_of_plasmon_and_onset": "none, as they are those of the mean ε", "lowest_plasmon_eV": 12.24, "interband_onset_eV": null, "reflectance_percent": {"450 nm": 61, "550 nm": 53, "633 nm": 55, "650 nm": 56}, "permittivity_at_633_nm": {"ε1": 14, "ε2": 28}, "dip_in_reflectance": {"wavelength_nm": 530, "reflectance_percent": 53}, "interband_ε2": {"0.5 eV": 37, "0.75 eV": 35, "1 eV": 37, "1.25 eV": 39, "1.5 eV": 31, "2 eV": 27, "3 eV": 38, "5 eV": 16}, "colour_CIELAB": {"L*": 78, "a*": 3, "b*": -6, "C*": 7}, "sunlight_absorbed_by_an_opaque_piece_percent": 42, "daylight_through_a_10_nm_film_percent": 15, "width_of_hyperbolic_range_eV": 0.0, "absorption_of_a_small_sphere_in_water_um2_per_um3": {"400 to 700 nm": 6.0, "700 to 1350 nm": 2.8}, "mean_interband_ε2_from_800_to_2500_nm": 36}, "structure": {"cell": {"a": 3.773, "c": 3.978}, "sites": [["U", "1a", 0, 0, 0], ["Ni", "2e", 0, 0.5, 0.5], ["Ru", "1c", 0.5, 0.5, 0]], "relaxed_in": "r²SCAN", "starting_structure": "a calculated one from the Alexandria database"}, "ground_state": {"method": "r²SCAN", "program": "dft", "energy_above_hull_meV_per_atom": 0, "magnetic_order": "none"}, "notes_on_the_results": {"notes": ["The mean ε₁ first rises through zero at 0.25 eV, but with an ε₂ of 70 that is too damped to count as a plasmon. The lowest zero that is sharp, or has little loss, is the plasmon at 12.24 eV.", "Up to 8 eV, the mean ε₂ of the transitions between bands has a local peak of 41 at 2.8 eV. It is already over 1 at 0.3 eV, the lowest energy that is looked at, so no onset is given. A clear window, in which it stays under 1 just above the plasmon, is looked for only where the plasmon lies under 5 eV.", "At 633 nm, depending on the polarisation, it reflects 54% across c and 59% along c, a contrast of 5 points.", "The absorption of a small sphere of it in water has no strong, clear peak between 0.5 and 5 eV, but rises to 29 μm² per μm³ by 5 eV. The sphere's plasmon needs ε₁ near −3.5 and a small ε₂.", "Correlation, which makes the electrons of a narrow f band heavier, is left out, so the real plasma energies are probably lower. r²SCAN misplaces the f levels of uranium, so the transitions from or to them are unreliable.", "The remaining notes are on the crystal's structure and ground state.", "Spin–orbit coupling takes the ground state's density of states at the Fermi level from 0.42 to 0.33 per eV per atom."]}, "run_times": {"this_property": ["r²SCAN single point with independent-particle optics (4 atoms, 1,008 k-points, 252-point k-mesh for the optics, 81 bands, k·p interpolation between the k-points): 27 s on 4 vCPUs (AMD EPYC)."]}}